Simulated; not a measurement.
{"formula": "KGdTe4", "space_group": "P4/nbm", "property": "refractive index and optical absorption", "method": {"name": "r²SCAN+rVV10 by independent particles, moved to HSE06's gap, without excitons, local fields, phonons or spin–orbit coupling", "program": "dft", "known_error": "We have no test on magnets, and in our tests on 54 other crystals with direct gaps over 1.2 eV, it missed the refractive index measured below the gap by 3% on average."}, "notes": ["The remaining notes are on the crystal's structure and ground state.", "r²SCAN+rVV10 can choose the wrong magnetic order, or give one to a crystal that really has none."], "caution": "Some of these results are doubtful; see the notes after them.", "structure": {"origin_choice": 2, "cell": {"a": 6.85, "c": 8.642}, "sites": [["K", "2a", 0.25, 0.25, 0], ["Gd", "2b", 0.25, 0.25, 0.5], ["Te", "8m", 0.1056, 0.8944, 0.7147]], "relaxed_in": "r²SCAN+rVV10", "starting_structure": "a measured one from the Crystallography Open Database"}, "values": {"refractive_index_at_long_wavelengths": 3.1, "electronic_permittivity": 9.64, "refractive_index_at_589_nm": 4.03, "refractive_index_at_589_nm_by_polarisation": {"across c": 4.61, "along c": 2.53}, "birefringence_at_long_wavelengths": 0.954, "birefringence_at_589_nm": 2.091, "abbe_number": null, "onset_of_direct_absorption_at_1_per_μm_eV": 1.7, "onset_above_band_gap_eV": 0.97, "onset_of_direct_absorption_at_10_per_μm_eV": 1.87, "direct_absorption_at_589_nm_per_μm": 19, "efficiency_of_an_ideal_solar_cell_0.5_μm_thick_by_direct_absorption_percent": 11.1}, "ground_state": {"method": "r²SCAN+rVV10", "program": "dft", "energy_above_hull_meV_per_atom": 0, "magnetic_order": "antiferromagnetic"}, "notes_on_the_results": {"notes": ["Every transition is moved up by 0.27 eV, which makes the least direct gap 0.89 eV, as in HSE06. The band gap in HSE06 is 0.73 eV, and without phonons nothing is absorbed between the two.", "The transition across r²SCAN+rVV10's least direct gap is forbidden or nearly so: its Kane energy 2|p|²/m is under 0.01 eV. The first transition at that point whose mean Kane energy is 1 eV or more lies 1.42 eV higher.", "Direct absorption that is under 1 per μm, but can still matter in a thick piece, begins at the least direct gap of 0.89 eV.", "Some polarisation reaches 1 per μm at 1.60 eV, and at 1.83 eV all of them do, a spread of 0.23 eV. By axis, it is first reached at 1.66 eV across c and 1.83 eV along c.", "Up to 8 eV, the mean ε₂, smoothed, has peaks of 13 at 3.0 eV and 10 at 3.8 eV.", "Light of 589 nm lies above the direct gap, so the index there is the real part of a complex one, which we haven't tested and which can change fast with the wavelength. The mean index doesn't rise from 656 nm to 486, where it is 4.14 and 3.87, so it has no Abbe number.", "Sunlight (AM1.5G) offers 58.7 mA/cm² above the band gap of 0.73 eV, of which a film 500 nm thick on a mirror, with no reflection at its front, absorbs 27.7 by direct transitions. With only the radiative loss of a perfect absorber with that gap, a film's efficiency would be 11.1%.", "In a magnet one shift for all transitions is crude, and those within an ion's own shell, which colour many such crystals, are missing. Local fields, which are strong in a molecule or a molecular ion, would lower the index most along its bonds, and can halve the birefringence. If p, d or f levels of Te form a band edge, spin–orbit coupling mixes them, which can brighten a weak or forbidden transition, though not one that parity forbids, and can shrink the spread between polarisations. r²SCAN+rVV10 misplaces the f levels of Gd, so the transitions from or to them are unreliable.", "The order of its spins splits polarisations that the given structure makes alike, so the spread of the onsets is unsure, and the birefringence may owe something to that order.", "The onsets share the error of HSE06's gap. In our tests on 27 semiconductors to which it gave under 1 eV, HSE06 missed the measured gap by 0.2 eV on average.", "The remaining notes are on the crystal's structure and ground state.", "In r²SCAN+rVV10, a gap as narrow as this crystal's is often half the real one, or less."]}, "run_times": {"this_property": ["HSE06 single point with band energies (24 atoms, 16 k-points, bands at 5 k-points, spin-polarised): 1.9 min on 32 vCPUs (AMD EPYC).", "PBEsol+U single point, 2 runs (24 atoms, 9 k-points, spin-polarised): 20 to 21 s each on 4 vCPUs (AMD EPYC).", "PBEsol+U search for the lowest filling of the orbitals (24 atoms, 9 k-points, spin-polarised, light settings): 2.0 min on 4 vCPUs (AMD EPYC).", "HSE06 single point with band energies (24 atoms, 16 k-points, bands at 5 k-points, spin-polarised): 14 min on 32 vCPUs (AMD EPYC).", "r²SCAN+rVV10 single point with independent-particle optics, 2 runs (24 atoms, 4×4×4 k-mesh, spin-polarised): 1.9 min (1 k-point for the optics, 88 empty bands) and 59 min (187 empty bands) on 16 vCPUs (AMD EPYC).", "Together these used 25 vCPU-hours."]}}